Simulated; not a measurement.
{"formula": "Na2LiPuI6", "space_group": "R3", "property": "effective masses", "method": {"name": "r²SCAN+rVV10 without spin–orbit coupling or phonons, as the bare bands' conductivity masses, averaged over each edge's carriers at 300 K", "program": "The DFT code and BoltzTraP2 26.3.1"}, "notes": ["A carrier's mass is the harmonic mean over directions.", "The distance to the next band is the least at one k-point, among the states within 0.1 eV of the edge.", "The masses are averaged over magnetic domains.", "A density-of-states mass is that of one band with both spins which would hold as many carriers.", "The moments are held in their order, which a real crystal may have lost at 300 K. Another order, even of nearly the same energy, can halve or double a heavy mass.", "Values are capped at 50 mₑ. A heavier mass is only rough, and the interpolation's noise can make it far too light.", "In reality an actinide's 5f bands are much changed by spin–orbit coupling and by correlation, which are left out, so the figures for any edge that is made of them are only a rough guide.", "Coordinates of k are in the reciprocal axes of the conventional cell.", "The remaining notes are on the crystal's structure and ground state.", "A partly filled 5f shell has several states in r²SCAN, and a calculation can end in one that is up to 0.1 eV per atom above the lowest, with another gap and another ranking of the magnetic orders.", "r²SCAN puts the filled 5f levels of plutonium too high and the empty ones too low, so the real gap may be much wider than r²SCAN's, as it was by 1.5 to 2 eV in our tests of three dioxides.", "With spin–orbit coupling a gap in r²SCAN+rVV10 is usually too narrow, so it needn't be nearer the real one than the gap without.", "r²SCAN+rVV10 can choose the wrong magnetic order, or give one to a crystal that really has none."], "caution": "Some of these results are doubtful; see the notes after them.", "structure": {"cell": {"a": 7.744, "c": 21.283}, "sites": [["Na", "3a", 0, 0, 0], ["Na", "3a", 0, 0, 0.4966], ["Li", "3a", 0, 0, 0.1897], ["Pu", "3a", 0, 0, 0.6842], ["I", "9b", 0.0238, 0.6861, 0.262], ["I", "9b", 0.032, 0.3441, 0.7658]], "relaxed_in": "r²SCAN+rVV10", "starting_structure": "a calculated one from the Alexandria database"}, "values": {"electron_mass_mₑ": 24, "electron_masses_by_direction_mₑ": {"in the ab plane": 31, "along c": 16}, "electron_density_of_states_mass_mₑ": 12, "effective_density_of_conduction_states_at_300_K_per_cm3": 1.1e+21, "conduction_bottom_at": "zone-boundary point k = (0.5, 0, 0.5)", "distance_to_the_next_conduction_band_of_its_spin_eV": 0.0, "distance_to_the_conduction_bottom_of_the_other_spin_eV": 1.71, "hole_mass_mₑ": "over 50", "hole_masses_by_direction_mₑ": {"in the ab plane": "over 50", "along c": "over 50"}, "hole_density_of_states_mass_mₑ": 17, "effective_density_of_valence_states_at_300_K_per_cm3": 1.7e+21, "valence_top_at": "zone-boundary point k = (0.5, 0, 0.5)", "distance_to_the_next_valence_band_of_its_spin_eV": 0.15, "distance_to_the_valence_top_of_the_other_spin_eV": 0.88}, "ground_state": {"method": "r²SCAN+rVV10", "program": "dft", "energy_above_hull_meV_per_atom": 24, "magnetic_order": "ferromagnetic", "kind_of_order_is_decided_in_this_method": false}, "notes_on_the_results": {"notes": ["Holes, whose edge lies at the zone-boundary point k = (0.5, 0, 0.5): 440 mₑ in the ab plane and 900 along c, with a harmonic mean of 530. Their density-of-states mass, that of one band with both spins which would hold as many carriers as all their valleys do, is 16.5 mₑ. At the edge's own wavevector, the next band of its spin lies 0.17 eV lower. Among the states within 0.1 eV of the edge, that vertical distance falls to about 0.15 eV. The other spin's edge lies about 0.88 eV lower.", "HSE06 puts the valence top at Γ, so the holes' masses may differ from these.", "The gap of these bands, 1.02 eV, is well under HSE06's, 2.73, so their edges may be other states than the real ones, or have other shapes.", "The remaining notes are on the crystal's structure and ground state.", "The ground state's moments on plutonium are the spins alone, without the orbital moments that spin–orbit coupling brings. The real moments on plutonium, and their order, may be quite different, or they may vanish.", "The magnetic order is undecided, since the lowest states are too close to rank with confidence.", "A distortion to a lower symmetry strains the crystal by up to 0.3%, which is averaged out in the structure that is given."], "on_the_method": {"known_error": "We have no test on magnets or on bands as narrow as its electrons' and holes', whose masses depend strongly on the functional, and whose real carriers often hop as small polarons."}}, "run_times": {"this_property": ["r²SCAN+rVV10 single point with band energies, 4 runs (10 atoms, 5×5×5 k-mesh, spin-polarised): from 4.4 min (bands at 155 k-points) to 13 min (bands at 320 k-points) on 16 vCPUs, summing to 33 min.", "BoltzTraP2, band interpolation and Boltzmann transport (10 atoms, 6 bands, 208 irreducible k-points): 5 s on 4 vCPUs (AMD EPYC).", "Together these used 8.9 vCPU-hours."]}}